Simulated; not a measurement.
{"formula": "Cs2In3", "space_group": "I4/mmm", "property": "plasma frequency and Fermi velocity", "method": {"name": "r²SCAN", "program": "The DFT code and BoltzTraP2 26.3.1", "known_error": "In our tests on 28 metals, its plasma frequencies missed the measured ones by 13% in the median and were mostly too high, most of all in the magnets Fe and FeSn, at 1.7 and 2.6 times the measured."}, "notes": ["BoltzTraP2 interpolated the bands from 6664 irreducible k-points. The sums over the Fermi surface are at 300 K, without spin–orbit coupling. The plasma frequency is Drude's, unscreened. All electrons are taken to have one mean free path λ, which isn't calculated. Correlations that make electrons heavier are left out."], "caution": "Some of these results are doubtful; see the notes after them.", "structure": {"cell": {"a": 6.97, "c": 16.777}, "sites": [["Cs", "4d", 0, 0.5, 0.25], ["Cs", "4e", 0, 0, 0.3881], ["In", "4e", 0, 0, 0.1392], ["In", "8i", 0.2949, 0, 0]], "relaxed_in": "r²SCAN", "starting_structure": "a calculated one from the Materials Project"}, "values": {"plasma_frequency_eV": 0.47, "rms_fermi_velocity_1e5_m_per_s": 3.49, "resistivity_times_mean_free_path_1e-16_ohm_m2": 953, "lowest_plasma_frequency_eV": 0.13, "highest_plasma_frequency_eV": 0.57, "resistivity_times_mean_free_path_along_best_axis_1e-16_ohm_m2": 680, "resistivity_times_mean_free_path_along_worst_axis_1e-16_ohm_m2": null}, "ground_state": {"method": "r²SCAN", "program": "dft", "energy_above_hull_meV_per_atom": 0, "magnetic_order": "none"}, "notes_on_the_results": {"notes": ["The plasma frequency is 0.57 eV in the ab plane and 0.13 along c, with a root mean square of 0.47. On their own k-mesh, these sums have 0.028 states per eV and atom at the Fermi level.", "The resistivity times λ is 680 × 10⁻¹⁶ Ω m² in the ab plane and 4800 along c, with a harmonic mean of 953. A product of over 999 isn't given as a value, since it is only rough, and the k-mesh's noise can make it far too low.", "A plasma frequency under 0.2 eV may be mostly the k-mesh's noise.", "In this method it has few carriers, whose number rests on a slight overlap of the bands, so these figures are only rough.", "The remaining notes are on the crystal's structure and ground state.", "The crystal's relaxation began in space group I-4m2 with 10 atoms in the primitive cell, and ended within 0.03 Å of the higher symmetry of space group I4/mmm.", "The ground state's bands, in r²SCAN, touch or overlap only slightly, and that functional can close a real gap."]}, "run_times": {"this_property": ["r²SCAN single point with band energies (10 atoms, 75 k-points, bands at 27 k-points): 17 s on 4 vCPUs (AMD EPYC).", "r²SCAN single point with band energies, 13 runs (10 atoms, 75 k-points): from 9 s (bands at 60 k-points) to 2.5 min (bands at 3,332 k-points) on 16 vCPUs (AMD EPYC), summing to 9.7 min.", "BoltzTraP2, band interpolation and Boltzmann transport, 6 runs (10 atoms): from 2 s (2 bands, 27 irreducible k-points) to 39 s (4 bands, 2,326 irreducible k-points) on 4 vCPUs (AMD EPYC), summing to 53 s.", "BoltzTraP2, band interpolation and Boltzmann transport (10 atoms, 4 bands, 6,664 irreducible k-points): 5.2 min on 32 vCPUs (AMD EPYC).", "Together these used 5.5 vCPU-hours."]}}